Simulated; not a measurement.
{"reaction": "NiHF → Ni + HF", "what": "Reductive elimination of H–F from fluorohydridonickel, in the gas", "about": "Each species is calculated as one uncharged molecule in vacuum, in its lowest form found, whatever its form in a real solid, liquid or vapour. Molecules are chosen to fill series, and some have never been made.", "series": ["Reductive elimination of H–F from MHF, in the gas", "Reductive elimination of H–X from NiHX, in the gas"], "method": {"program": "The DFT code, in Gaussian basis sets, with all electrons and scalar relativity (X2C).", "structures": "Shapes, conformers and spins were searched with the learned potential OrbMol-v2. The lowest few of each spin were then relaxed in PBE0-D3(BJ), which also gave the harmonic vibrations. That used x2c-TZVPPall on C and H, and the energies' basis on other atoms.", "energies": "Single points on those structures, each with a search for lower electronic states, in x2c-TZVPPall (quadruple zeta from K on) with added diffuse functions, and with no counterpoise correction. Open shells are unrestricted, and so is a singlet where that lowers it. Each species has the spin that is lowest in ωB97M-V, which is the main method. ωB97M(2) is a double hybrid. Its second-order term can fail badly for a partly filled d shell, above all in the first row.", "CCSD(T)": "On restricted Hartree–Fock orbitals, in x2c-TZVPPall, plus MP2's change on going to x2c-QZVPPall with added diffuse functions. Hf to Hg instead have cc-pwCVTZ-PP and cc-pwCVQZ-PP, with core potentials. The valence is correlated, with any shells just under it, and the rest is frozen. It isn't extrapolated to a complete basis.", "thermal_terms": "An ideal gas at 1 bar, of rigid rotors with PBE0-D3(BJ)'s unscaled harmonic vibrations. The entropy of modes under about 100 cm⁻¹ is damped by Grimme's formula. Only one conformer counts, so entropies and free energies of floppy molecules are rough. All the methods share these terms, and the spin–orbit shift.", "charges_and_bond_orders": "Intrinsic charges and spin populations come from the DFT code's own form of intrinsic atomic orbitals, and bond orders are Wiberg–Mayer indices in similar orbitals.", "spin_orbit_coupling": "Only degenerate radicals' first-order lowering is counted, from their PBE0 orbitals, or for a free atom from the DFT code's built-in PBE atom."}, "check_against_measurements": "This reaction counts as unchecked, as the check had too few cases like it. On 16 measured enthalpies of reductive elimination (of H2, CH4, SiH4 or a halogen, mostly from groups 13 and 14), ωB97M-V is off by a mean of 11 kJ/mol (3.7%), and passes the marks that were set beforehand.", "check_of_the_search": "Of 139 random reactions that were searched again, with 2.5 times the effort and other random starts, 0 of 263 species and 2 of 32 saddles came out over 4 kJ/mol lower. The largest fall in a barrier was 41 kJ/mol (13%). The reaction enthalpies moved by a mean of 0.1 kJ/mol (0.04%). That leaves out 1 whose repeat hadn't ended.", "doubts": ["Some of these results are doubtful; see the notes after them."], "products_less_reactants": {"enthalpy_at_298_K_kJ_per_mol": {"ωB97M-V": 124.4, "PBE0-D3(BJ)": 124.0, "r²SCAN-D4": 156.9, "ωB97M(2)": 135.7, "CCSD(T)": 126.0}, "agreement": "The 5 values agree on its sign. They span 33 kJ/mol, or 26% of ωB97M-V's.", "its_parts_kJ_per_mol": {"ωB97M-V electronic energy": 120.7, "spin–orbit shift": -7.2, "PBE0-D3(BJ) zero-point energy": 7.3, "heating to 298 K": 3.7}, "PBE0-D3(BJ)_entropy_at_298_K_J_per_mol_K": 94, "ωB97M-V_Gibbs_energy_at_1_bar_kJ_per_mol": {"298 K": 96, "500 K": 77, "700 K": 57}, "D3(BJ)_dispersion's_part_of_PBE0's_value_kJ_per_mol": 1.6}, "barrier": {"path": "One step, in the reactant's spin, in which a hydrogen moves from the centre to the ligand, which leaves. No other mechanism was searched, and one may be faster.", "search": "It's the lowest found in 16 tries with the learned potential OrbMol-v2, refined in PBE0-D3(BJ). It was followed downhill to both sides in PBE0-D3(BJ) too.", "check_against_measurements": "This reaction counts as unchecked, as the check had too few cases like it. A check on 9 measured activation energies (of β-hydride elimination from alkyls of B, Al and Ga, and of the decay of SiH4, Si2H6 and GeH4) missed its marks, as only 5 gave a saddle in PBE0. With ωB97M-V added for such saddles, 9 of the same cases give one, and ωB97M-V is off by a mean of 10 kJ/mol (6.3%), and most on Si2H6, whose saddle lies under its products. Its changes between like molecules are 83% off, and too few are clear for a verdict.", "from_the_separate_reactants_to_the_saddle_without_tunnelling": {"enthalpy_at_298_K_kJ_per_mol": {"ωB97M-V": 198.4, "PBE0-D3(BJ)": 180.8, "r²SCAN-D4": 171.3, "ωB97M(2)": 179.0}, "agreement": "The 4 values agree on its sign. They span 27 kJ/mol, or 14% of ωB97M-V's.", "no_value": {"CCSD(T)": "Its runs in the two bases took different reference determinants, or differ too much to be combined."}, "its_parts_kJ_per_mol": {"ωB97M-V electronic energy": 203.5, "spin–orbit shift": 0.0, "PBE0-D3(BJ) zero-point energy": -4.2, "heating to 298 K": -0.8}, "PBE0-D3(BJ)_entropy_at_298_K_J_per_mol_K": 1, "ωB97M-V_Gibbs_energy_at_1_bar_kJ_per_mol": {"298 K": 198, "500 K": 198, "700 K": 199}, "D3(BJ)_dispersion's_part_of_PBE0's_value_kJ_per_mol": -0.1}, "saddle_in_PBE0-D3(BJ)": {"imaginary_wavenumber_cm⁻¹": 1174, "breaking": [{"bond": "Ni–H", "length_Å": 1.512, "order": 0.69}, {"bond": "Ni–F", "length_Å": 1.902, "order": 0.36}], "forming": [{"bond": "F–H", "length_Å": 1.379, "order": 0.29}], "moving_hydrogen's_intrinsic_charge_e": 0.13, "centre's_intrinsic_charge_e": 0.51, "atoms_Å": "Ni 0.000 0.000 0.000; H 0.836 0.424 -1.186; F -0.403 0.523 -1.784"}}, "rates": {"method": "Transition-state theory for this one path, with no tunnelling or recrossing. It's capped where the step or its reverse would outrun the collisions of hard spheres 5 Å across. It's the forward rate alone, in the high-pressure limit, so a small molecule at a reactor's pressure can be far slower, and a surface far faster. The rates aren't checked against measurements, and an error of 10 kJ/mol changes one 8-fold at 300 °C. The methods share their entropies, whose error can be tenfold too, and isn't in the spread.", "200 °C": {"log10_of_the_rate_per_s": {"ωB97M-V": -8.9, "PBE0-D3(BJ)": -6.9, "r²SCAN-D4": -5.9, "ωB97M(2)": -6.7}, "spread_across_methods_in_powers_of_ten": 3.0, "in_ωB97M-V": {"set_by": "the saddle", "ΔH_kJ_per_mol": 197, "log10_of_the_prefactor_of_exp(−ΔH/RT)_per_s": 12.9}}, "300 °C": {"log10_of_the_rate_per_s": {"ωB97M-V": -5.0, "PBE0-D3(BJ)": -3.4, "r²SCAN-D4": -2.5, "ωB97M(2)": -3.2}, "spread_across_methods_in_powers_of_ten": 2.5, "in_ωB97M-V": {"set_by": "the saddle", "ΔH_kJ_per_mol": 197, "log10_of_the_prefactor_of_exp(−ΔH/RT)_per_s": 12.9}}, "400 °C": {"log10_of_the_rate_per_s": {"ωB97M-V": -2.3, "PBE0-D3(BJ)": -0.9, "r²SCAN-D4": -0.1, "ωB97M(2)": -0.7}, "spread_across_methods_in_powers_of_ten": 2.1, "in_ωB97M-V": {"set_by": "the saddle", "ΔH_kJ_per_mol": 196, "log10_of_the_prefactor_of_exp(−ΔH/RT)_per_s": 13.0}}}, "species": [{"species": "NiHF", "name": "fluorohydridonickel", "formula": "HFNi", "spin": "triplet", "⟨S²⟩_in_ωB97M-V": 2.006, "spins_tried": ["singlet", "triplet"], "electronic_energies_of_other_low_spins_over_this_one_kJ_per_mol": {"broken-symmetry singlet (a mixture of spins, with ⟨S²⟩ = 0.96 in ωB97M-V)": {"ωB97M-V": 56.7, "PBE0-D3(BJ)": 56.8, "r²SCAN-D4": 57.4, "ωB97M(2)": 47.7}}, "starts_relaxed": {"by the learned potential": 18, "by DFT, until clearly higher": 6}, "in_PBE0-D3(BJ)": {"bonds_to_the_centre": [{"ligand": "H", "count": 1, "distances_Å": {"Ni–H": 1.515}, "bond_order": 0.76, "relaxed_force_constant_N_per_m": 218, "ligand's_intrinsic_charge_e": -0.41}, {"ligand": "F", "count": 1, "distances_Å": {"Ni–F": 1.744}, "bond_order": 0.43, "relaxed_force_constant_N_per_m": 374, "ligand's_intrinsic_charge_e": -0.74}], "angles_degrees": {"F–Ni–H": [155]}, "centre's_charge_e": {"intrinsic": 1.15, "Bader": 1.04}, "centre's_intrinsic_spin_population": 1.88, "dipole_moment_D": 2.16, "highest_filled_level_eV": -8.93, "orbital_gap_eV": 4.87, "zero_point_energy_kJ_per_mol": 17.5, "entropy_at_298_K_J_per_mol_K": 256, "strongest_harmonic_infrared_bands_[cm⁻¹,km/mol]": [[313, 99], [665, 109], [1954, 154]], "atoms_Å": "Ni 0.000 0.000 0.000; H 1.509 0.037 0.131; F -1.520 0.136 -0.843"}}, {"species": "Ni", "name": "nickel atom", "formula": "Ni", "spin": "triplet", "⟨S²⟩_in_ωB97M-V": 2.003, "spins_tried": ["singlet", "triplet"], "electronic_energies_of_other_low_spins_over_this_one_kJ_per_mol": {"broken-symmetry singlet (a mixture of spins, with ⟨S²⟩ = 1.00 in ωB97M-V)": {"ωB97M-V": 23.7, "PBE0-D3(BJ)": 16.1, "r²SCAN-D4": 34.2, "ωB97M(2)": -5.8}}, "in_PBE0-D3(BJ)": {"centre's_intrinsic_spin_population": 2.0, "dipole_moment_D": 0.0, "highest_filled_level_eV": -5.44, "orbital_gap_eV": 2.81, "zero_point_energy_kJ_per_mol": 0.0, "entropy_at_298_K_J_per_mol_K": 176, "atoms_Å": "Ni 0.000 0.000 0.000"}}, {"species": "HF", "name": "hydrogen fluoride", "formula": "HF", "smiles": "F", "spin": "singlet"}], "notes_on_the_results": {"doubts": ["The methods disagree on the spin of Ni: the broken-symmetry singlet (a mixture of spins, with ⟨S²⟩ = 1.00 in ωB97M-V) is lower in ωB97M(2). Every value is for the triplet.", "CCSD(T) is unsure for NiHF, whose T1 diagnostic is 0.049.", "CCSD(T) is unsure for the saddle, whose T1 diagnostic is 0.065."]}, "run_times": ["search over shapes, conformers and spins, with the learned potential OrbMol-v2, 2 runs (2 to 3 atoms): 9 to 10 s each on 4 vCPUs (AMD EPYC).", "PBE0-D3(BJ) relaxations and vibrations, in the DFT code, 3 runs (1 to 3 atoms): 4 to 234 s each on 4 vCPUs (AMD EPYC, Intel Xeon).", "single points in four functionals, with PBE0's charges and bond orders, in the DFT code, 6 runs (1 to 3 atoms): 9 to 85 s each on 4 vCPUs (AMD EPYC, Intel Xeon).", "CCSD(T) in a triple-zeta basis, and MP2 in a quadruple-zeta one, in the DFT code, 4 runs (1 to 3 atoms): 3 to 83 s each on 4 vCPUs (AMD EPYC).", "search for the saddle point, with the learned potential OrbMol-v2 (3 atoms): 39 s on 4 vCPUs (AMD EPYC).", "PBE0-D3(BJ) saddle search and vibrations, in the DFT code (3 atoms): 164 s on 4 vCPUs (AMD EPYC)."]}